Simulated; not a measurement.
{"material": "amorphous Si₃₀Te₅₀S₂₀", "nominal_atomic_percent": {"S": 20.0, "Si": 30.0, "Te": 50.0}, "how_its_cells_were_made": "A learned potential (a NEP) cooled 6 melts of about 100 atoms (starting temperature 1200 K) at 0.7 K/ps, under 0.3 GPa, and another, PET-MAD, annealed them. VASP, in r²SCAN+rVV10 without spin, then relaxed each glass's atoms and volume at 0 K. The melts were cooled under a load, which was chosen to bring six trial glasses near their measured densities. So fast a quench leaves more disorder than a real glass has, and the composition may really crystallise or unmix.", "cell": "Number 6 of 6. One cell's values scatter about the glass's.", "atoms_in_the_cell": {"S": 20, "Si": 30, "Te": 50}, "structure": {"method": "A learned potential's quench, last relaxed in r²SCAN+rVV10 by our DFT code.", "cubic_cell_side_angstrom": 15.05, "positions_angstrom": {"S": [[7.18, 12.38, 5.1], [5.34, 8.71, 1.11], [3.85, 0.97, 1.1], [7.45, 6.13, 1.97], [14.25, 7.43, 11.44], [10.11, 7.43, 8.31], [2.89, 10.36, 6.84], [0.21, 0.2, 14.42], [10.21, 14.34, 5.25], [1.82, 13.37, 5.14], [9.91, 11.78, 7.22], [7.18, 9.17, 3.79], [10.47, 8.44, 3.71], [0.79, 5.02, 5.35], [1.73, 3.1, 2.76], [8.77, 9.15, 0.64], [5.01, 14.92, 4.84], [13.56, 4.48, 2.73], [7.18, 11.04, 12.99], [1.31, 5.31, 12.71]], "Si": [[10.61, 8.48, 1.58], [8.3, 12.59, 13.99], [8.21, 2.58, 9.01], [1.97, 11.17, 8.65], [14.49, 5.3, 11.63], [1.07, 13.29, 14.14], [7.28, 8.25, 1.87], [10.77, 6.39, 4.29], [8.67, 13.31, 6.35], [3.38, 11.93, 5.47], [8.57, 10.47, 11.46], [2.24, 1.02, 2.56], [11.5, 12.98, 6.34], [14.21, 5.87, 4.22], [8.18, 1.0, 0.14], [5.11, 9.02, 3.25], [14.44, 13.03, 9.11], [5.34, 13.11, 5.97], [0.42, 14.95, 1.51], [11.46, 5.01, 2.5], [9.04, 7.69, 10.16], [5.33, 5.33, 10.02], [2.95, 7.91, 10.72], [2.87, 0.17, 4.75], [4.91, 2.83, 1.34], [1.21, 7.41, 12.24], [7.56, 14.69, 7.92], [8.94, 5.74, 7.67], [5.44, 5.58, 2.62], [0.94, 2.98, 4.73]], "Te": [[14.55, 10.57, 8.61], [14.53, 4.23, 9.35], [5.62, 13.17, 8.47], [1.83, 13.67, 8.88], [12.71, 14.48, 7.96], [13.68, 13.64, 11.44], [12.55, 6.28, 6.05], [10.1, 2.87, 2.62], [6.88, 3.1, 14.89], [10.06, 12.33, 10.68], [14.68, 1.71, 10.54], [3.47, 1.29, 12.76], [5.66, 3.29, 3.69], [14.65, 8.07, 3.1], [11.17, 12.02, 2.78], [8.05, 12.28, 1.45], [0.17, 6.74, 0.71], [8.96, 0.35, 9.88], [7.6, 14.9, 2.29], [3.23, 4.07, 9.47], [3.34, 13.59, 13.04], [8.66, 5.81, 11.78], [14.78, 11.56, 12.86], [6.41, 6.11, 7.85], [10.28, 3.85, 8.63], [3.71, 11.05, 3.15], [0.91, 12.49, 1.48], [10.39, 8.77, 12.01], [12.16, 2.01, 11.61], [10.98, 6.29, 0.4], [8.63, 5.43, 5.18], [12.81, 4.17, 13.17], [13.14, 11.85, 4.84], [4.96, 6.95, 11.93], [7.25, 9.39, 9.64], [10.73, 12.43, 13.37], [7.29, 14.75, 13.27], [12.28, 10.28, 0.99], [3.97, 5.07, 0.63], [6.74, 1.91, 7.09], [2.61, 6.9, 8.5], [13.3, 0.81, 2.36], [4.16, 6.96, 4.3], [3.33, 10.42, 10.65], [1.56, 8.74, 14.38], [4.47, 1.49, 10.19], [10.62, 1.75, 0.1], [6.92, 3.58, 11.05], [14.28, 1.14, 4.9], [2.5, 2.02, 6.45]]}}, "density": {"method": "The volume that VASP's r²SCAN+rVV10 gave after the learned potential's quench.", "known_error": "It was about 4% under the measured density in 32 chalcogenide glasses and films.", "g_per_cm3": 3.83}, "thermal_conductivity": {"method": "Calculated by the harmonic theory of Allen and Feldman, in r²SCAN+rVV10 without spin, by our plane-wave PAW DFT code. That relaxed the cell's atoms again at its volume, to 0.003 eV/Å, and found its force constants by perturbation theory, at 300 eV and Γ. They were interpolated to 4×4×4 wavevectors, with the long-ranged forces of the Born charges. A mode's diffusivity sums its couplings to the others by the heat flux, and we gave that sum's delta function a Gaussian's standard deviation of 0.46 meV, which is four spacings of the lower half of the modes. The modes have Bose–Einstein statistics, and the structure is frozen at every temperature. Anharmonicity, the long free paths of sound waves, any electrons' heat and a film's interfaces are left out.", "known_error": "It usually reads low, and it failed its check on changes. For about 35 chalcogenide glasses and films at room temperature, it gave a median of about 0.75 of the measured value, and 0.6 to 1.15 for eight in ten. Most bulk selenides read about 0.7, as did Ge₂Sb₂Te₅, the best-measured film, while one laboratory's films and two Te-rich glasses mostly read high. It followed the changes among bulk Ge–Ga–Se glasses, but among like tellurides it did worse than assuming none. Other temperatures are unchecked, and many such glasses soften or crystallise below 600 K.", "at_300_k_w_per_m_k": 0.118, "along_x_y_and_z_at_300_k_w_per_m_k": [0.117, 0.14, 0.0965], "by_temperature_w_per_m_k": {"100 K": 0.103, "150 K": 0.11, "200 K": 0.114, "250 K": 0.116, "300 K": 0.118, "400 K": 0.12, "500 K": 0.12, "600 K": 0.121}}, "dielectric_response": {"method": "Perturbation theory in r²SCAN+rVV10 by our DFT code, on one shifted k-point, with the ions' part from the harmonic modes at Γ. One soft mode can dominate that part in a cell.", "known_error": "These weren't checked against measurements, and defect levels in a quenched cell's gap can inflate them. In 99 chalcogenide cells the electronic constant was a median 6% above that of a method in VASP, and the static one 9%.", "electronic_dielectric_constant": 6.94, "static_dielectric_constant": 9.92, "mean_born_charges_e": {"S": -1.58, "Si": 2.02, "Te": -0.58}}, "run_times": ["r²SCAN+rVV10 relaxation, perturbation theory with a field and Allen–Feldman sums in our DFT code (100 atoms): 1,002 s on 16 vCPUs (AMD EPYC)."]}